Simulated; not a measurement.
{"formula": "TbRh4B4", "space_group": "P4_2/nmc", "property": "Bader charges", "method": {"name": "r²SCAN, with Bader's analysis of the density", "program": "our DFT code", "known_error": "In our tests on ten compounds of lanthanides with 4f in the core, our DFT code's charge on the lanthanide was 0.03 to 0.08 e higher than VASP's, and no other element's differed by more."}, "notes": ["A Bader charge is not an oxidation state: in a salt it's usually smaller, and in an alloy it also counts how the atoms share the space.", "Our own script averages the atoms' charges, and gives any maximum of the density on a bond between two like atoms of a non-metal or metalloid to those atoms.", "Electrons between the atoms, as in an electride, count as an atom's unless the density has a maximum there.", "The remaining notes are on the crystal's structure and ground state.", "A real form can lie above another if it is made at high pressure or temperature. DFT can also misrank two forms, as r²SCAN puts rutile above anatase, and hcp Co above bcc.", "Tb is calculated as trivalent, with its 4f electrons held in the core, so their moment and levels are left out. Its PAW file is pslibrary's, regenerated with an added f projector that was set by agreement with VASP."], "caution": "The crystal's structure or ground state is in some doubt; see the notes after the results.", "values": {"mean_charges_e": {"Tb": 1.75, "Rh": -0.32, "B": -0.11}, "mean_basin_volumes_Å3": {"Tb": 14.6, "Rh": 14.7, "B": 7.8}}, "structure": {"origin_choice": 2, "cell": {"a": 5.309, "c": 7.422}, "sites": [["Tb", "2a", 0.75, 0.25, 0.75], ["Rh", "8g", 0.25, 0.5016, 0.6049], ["B", "8g", 0.25, 0.0801, 0.9004]], "relaxed_in": "r²SCAN", "starting_structure": "a calculated one from the Materials Project"}, "ground_state": {"method": "r²SCAN", "program": "our DFT code", "energy_above_hull_meV_per_atom": 17, "magnetic_order_without_4f_moments": "none"}, "notes_on_the_results": {"notes": ["The remaining notes are on the crystal's structure and ground state.", "Another structure of this formula, one built by analogy with a form of TbIr₄B₄, in space group P4_2/n, lies 13 meV per atom below the crystal."]}, "run_times": {"this_property": ["Our DFT code, r²SCAN single point with Bader charges (18 atoms, 490 k-points): 18 s on 16 vCPUs (AMD EPYC)."]}}